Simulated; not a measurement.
{"material": "amorphous Al₉₀Sc₁₀ oxynitride with 27% N", "nominal_atomic_percent": {"Al": 38.77, "N": 15.37, "O": 41.56, "Sc": 4.31}, "how_its_cells_were_made": "The learned potential PET-MAD-S 1.6 cooled 6 melts of about 101 atoms (starting temperature 3400 to 4100 K) at 75 to 90 K/ps, with its pressure corrected to DFT's, to 45% of their starting temperature, and then to 300 K in a few ps. VASP, in r²SCAN+rVV10 without spin, then relaxed each glass's atoms and volume at 0 K. Springs kept the hot anions from pairing. So fast a quench leaves more disorder than a real glass has, and the composition may really crystallise or unmix.", "cell": "Number 6 of 6. One cell's values scatter about the glass's.", "atoms_in_the_cell": {"Al": 39, "N": 15, "O": 42, "Sc": 4}, "structure": {"method": "A learned potential's quench, last relaxed in r²SCAN+rVV10 by our DFT code.", "cubic_cell_side_angstrom": 10.323, "positions_angstrom": {"Al": [[3.46, 4.51, 2.64], [10.12, 1.16, 2.06], [1.59, 6.42, 4.38], [2.63, 1.58, 2.66], [6.31, 1.6, 9.44], [7.9, 3.06, 5.06], [8.37, 5.06, 7.69], [0.5, 9.86, 7.73], [7.49, 0.06, 1.12], [4.46, 5.35, 5.44], [0.04, 1.57, 6.26], [7.29, 6.95, 5.39], [0.94, 3.37, 4.31], [9.64, 4.72, 0.04], [4.32, 7.01, 0.97], [0.86, 5.53, 7.23], [9.89, 7.42, 9.29], [7.64, 9.42, 8.31], [1.07, 9.63, 4.18], [9.26, 1.52, 9.48], [2.43, 8.06, 8.78], [5.87, 6.72, 8.23], [4.3, 7.82, 5.95], [5.98, 9.2, 2.88], [4.42, 10.27, 0.78], [2.54, 0.9, 5.54], [9.54, 7.77, 6.34], [3.89, 2.48, 10.15], [7.78, 3.13, 1.28], [6.34, 5.18, 2.86], [3.03, 3.01, 7.25], [5.78, 1.21, 6.5], [3.73, 10.27, 8.09], [5.48, 4.62, 10.16], [3.41, 8.84, 3.29], [9.11, 5.18, 3.27], [7.84, 10.16, 5.19], [1.8, 0.97, 9.92], [5.89, 3.83, 7.42]], "N": [[1.16, 6.82, 8.5], [5.64, 6.61, 6.29], [0.91, 10.14, 5.94], [9.41, 8.73, 7.99], [6.18, 2.96, 0.4], [4.77, 0.61, 9.43], [3.0, 1.14, 0.97], [4.47, 8.71, 1.79], [7.78, 0.45, 9.65], [1.58, 2.49, 5.78], [8.5, 8.45, 4.94], [2.0, 9.86, 8.79], [7.47, 8.78, 1.93], [2.71, 0.18, 3.83], [3.93, 1.11, 6.69]], "O": [[7.42, 4.14, 6.38], [6.64, 5.07, 8.55], [8.94, 5.91, 9.3], [6.53, 0.11, 4.05], [9.94, 4.33, 7.44], [4.46, 3.87, 6.33], [8.92, 3.14, 10.02], [5.78, 5.76, 1.31], [0.52, 6.61, 5.79], [10.2, 9.97, 2.95], [6.61, 8.14, 8.76], [3.82, 2.76, 3.15], [8.75, 4.66, 1.62], [10.09, 1.2, 7.96], [3.63, 4.07, 0.79], [3.14, 6.56, 5.38], [3.78, 8.49, 7.52], [9.5, 3.86, 4.36], [8.41, 1.51, 1.88], [10.1, 7.84, 0.7], [2.78, 7.51, 0.1], [0.2, 1.03, 0.34], [6.43, 2.21, 7.8], [0.05, 6.38, 3.12], [5.83, 0.56, 1.72], [3.17, 6.22, 2.16], [6.29, 2.24, 5.16], [7.08, 3.52, 3.08], [4.49, 3.67, 8.81], [0.99, 5.03, 0.42], [6.94, 10.16, 6.76], [4.86, 5.04, 3.76], [8.35, 6.53, 6.72], [2.34, 4.65, 7.53], [1.97, 4.71, 3.83], [7.59, 6.04, 3.8], [4.61, 6.21, 9.5], [8.83, 1.46, 5.34], [1.81, 8.07, 3.62], [2.39, 2.37, 8.98], [0.94, 2.25, 2.86], [4.76, 8.55, 4.41]], "Sc": [[9.12, 8.2, 2.66], [5.72, 1.95, 3.28], [2.65, 5.14, 9.44], [1.33, 6.77, 1.39]]}}, "density": {"method": "The volume that VASP's r²SCAN+rVV10 gave after the learned potential's quench.", "known_error": "It was 4% from the measured density (root mean square) in 45 oxide glasses and dense films.", "g_per_cm3": 3.19}, "thermal_conductivity": {"method": "Calculated by the harmonic theory of Allen and Feldman, in r²SCAN+rVV10 without spin, by our plane-wave PAW DFT code. That relaxed the cell's atoms again at its volume, to 0.003 eV/Å, and found its force constants by perturbation theory, at 500 eV and Γ. They were interpolated to 4×4×4 wavevectors, with the long-ranged forces of the Born charges. A mode's diffusivity sums its couplings to the others by the heat flux, and we gave that sum's delta function a Gaussian's standard deviation of 1.5 meV, which is four spacings of the lower half of the modes. The modes have Bose–Einstein statistics, and the structure is frozen at every temperature. Anharmonicity, the long free paths of sound waves, any electrons' heat and a film's interfaces are left out.", "known_error": "It usually reads low, and it failed its check on films. For about 55 bulk oxide glasses at room temperature, it gave a median 0.8 of the measured value, and 0.65 to 1.1 for eight in ten. About a quarter of those were measured as diffusivities, which we multiplied by our own heat capacities. For 19 oxide and nitride films the median was 0.8 too, but that range was 0.5 to 1.6, and it predicted the changes between one laboratory's films no better than assuming none. In–Zn and In–Ga–Zn oxides read 0.45 to 0.75, and no oxide of Hf or Zr could be checked. Other temperatures are nearly unchecked, and the cold values can be much lower still, as Si₃N₄'s was at 100 K.", "cautions": ["Some of these results are doubtful; see the notes after them."], "at_300_k_w_per_m_k": 1.48, "along_x_y_and_z_at_300_k_w_per_m_k": [1.55, 1.45, 1.43], "by_temperature_w_per_m_k": {"100 K": 0.557, "150 K": 0.894, "200 K": 1.15, "250 K": 1.34, "300 K": 1.48, "400 K": 1.65, "500 K": 1.75, "600 K": 1.81}, "notes_on_the_results": {"cautions": ["In this cell, halving or doubling the Gaussian changes the value at 100 K by 11%."]}}, "dielectric_response": {"method": "Perturbation theory in r²SCAN+rVV10 by our DFT code, on a shifted 2×2×2 mesh, with the ions' part from the harmonic modes at Γ. One soft mode can dominate that part in a cell.", "known_error": "These weren't themselves checked against measurements. In 356 oxide cells both constants were a median 2% above those of a method in VASP, whose static constant erred by about 25% against measured oxides. That one was 1.6 to 1.8 times too high for five of nine films with much La or Zr, and only 0.4 to 0.6 of the four highest measured constants, those of Nb₂O₅, SrTa₂O₆, LaLuO₃ and a bismuth borate.", "electronic_dielectric_constant": 3.39, "static_dielectric_constant": 10.7, "mean_born_charges_e": {"Al": 2.7, "N": -2.29, "O": -2.01, "Sc": 3.41}}, "run_times": ["r²SCAN+rVV10 relaxation, perturbation theory with a field and Allen–Feldman sums in our DFT code (100 atoms): 243 s on 16 vCPUs (AMD EPYC)."]}